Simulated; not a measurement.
{"formula": "Zr2Be2Cd", "space_group": "Cmmm", "property": "relaxed structure and formation energy", "method": {"name": "r²SCAN", "program": "dft", "known_error": "On alloys and other crystals with few anions or none in our tests, it missed measured formation enthalpies by 0.05 eV per atom and volumes by 1.5% on average. Its competing phases and elements may have used any of our builds. Put on one zero, their energies agreed within 0.13 meV per atom in nine of ten, but about one magnetic run in fifty ended in another state."}, "notes": ["DFT took every step of the relaxation. No distortion of lower symmetry was looked for, except any that an order of spins or orbitals brings, so the crystal may be unstable against one.", "The hull is built from a list of measured and predicted phases of these elements, in the same method. Most of those were relaxed by a learned potential and then loosely by DFT, which in a few left the potential's cell as it was.", "In our tests the cohesive energies of 22 transition metals missed by 0.4 eV per atom on average, and a compound carries its elements' errors in proportion.", "The states at the Fermi level are averaged over about 0.1 eV.", "The formation energy is relative to ω-Zr (lower in r²SCAN than its usual form), hcp Be and hcp Cd."], "structure": {"cell": {"a": 3.428, "b": 12.61, "c": 3.885}, "sites": [["Zr", "4i", 0, 0.1432, 0], ["Be", "4j", 0, 0.298, 0.5], ["Cd", "2c", 0.5, 0, 0.5]], "relaxed_in": "r²SCAN", "before_relaxation": {"source": "a calculated one from the Alexandria database", "space_group": "Cmmm", "cell": {"a": 3.479, "b": 12.643, "c": 3.851}, "sites": [["Zr", "4i", 0, 0.144, 0], ["Be", "4j", 0, 0.2969, 0.5], ["Cd", "2c", 0.5, 0, 0.5]]}}, "values": {"formation_energy_eV_per_atom": -0.205, "energy_above_hull_meV_per_atom": 12, "cohesive_energy_eV_per_atom": 4.21, "band_gap_eV": 0.0, "states_at_fermi_level_per_eV_per_atom": 0.49, "unenhanced_sommerfeld_coefficient_mJ_per_K2_per_mol_of_atoms": 1.16, "density_g_per_cm3": 6.19, "volume_Å3_per_atom": 16.8, "magnetic_order": "none", "dimensions_of_bonding": 3, "is_polar": false, "nearest_neighbours_Å": {"Be–Be": 2.1, "Be–Cd": 2.55, "Zr–Be": 2.69}, "neighbours": {"Zr": "6 Be (4 at 2.69 and 2 at 2.75 Å), 4 Cd at 3.16 Å and 5 Zr (2 at 3.19, 2 at 3.43 and 1 at 3.61 Å)", "Be": "2 Be at 2.10 Å (109° apart), 1 Cd at 2.55 Å and 6 Zr (4 at 2.69 and 2 at 2.75 Å)", "Cd": "2 Be at 2.55 Å (180° apart) and 8 Zr at 3.16 Å"}, "shortest_distances_of_other_pairs_Å": {"Cd–Cd": 3.43}, "lowest_mixture_of_other_formulas": [{"formula": "ZrBe5", "space_group": "P6/mmm", "share_of_atoms": 0.48, "formation_energy_eV_per_atom": -0.262, "structure_is_from": "the Materials Project"}, {"formula": "Zr5Cd3", "space_group": "P4/mmm", "share_of_atoms": 0.32, "formation_energy_eV_per_atom": -0.134, "structure_is_from": "Alexandria"}, {"formula": "Zr3Cd2", "space_group": "I4/mmm", "share_of_atoms": 0.2, "formation_energy_eV_per_atom": -0.138, "structure_is_from": "Alexandria"}], "energy_above_that_mixture_meV_per_atom": -9, "lower_form_from_a_second_start": {"space_group": "Cmmm", "cell": {"a": 3.807, "b": 13.034, "c": 3.36}, "sites": [["Zr", "4i", 0, 0.1377, 0], ["Be", "4j", 0, 0.2938, 0.5], ["Cd", "2c", 0.5, 0, 0.5]]}}, "notes_on_the_results": {"notes": ["Started from a learned potential's guess instead, DFT relaxes the crystal into another form, with space group Cmmm and 16.67 Å³ per atom, which is 12 meV per atom lower.", "Neighbours in that form: Zr has 6 Be (2 at 2.64 and 4 at 2.69 Å), 4 Cd at 3.11 Å and 5 Zr (2 at 3.36, 2 at 3.49 and 1 at 3.59 Å). Be has 2 Be at 2.22 Å (118° apart), 6 Zr (2 at 2.64 and 4 at 2.69 Å) and 1 Cd at 2.69 Å. Cd has 2 Be at 2.69 Å (180° apart), 8 Zr at 3.11 Å and 2 Cd at 3.36 Å.", "The other values and the later notes are of the crystal, and not of that form.", "The crystal lies 12 meV per atom above another structure of this formula, one from Alexandria in space group Cmmm too, with much the same sites. That structure has a formation energy of −0.217 eV per atom and 16.7 Å³ per atom, and is listed with 5 atoms in its primitive cell. On its own mesh of k-points, that structure's gap is zero in r²SCAN.", "No lower state came from starting with parallel or opposed spins."]}, "run_times": {"relaxation_and_ground_state": ["The learned potential PET-MAD, first guess at the structure, which DFT may not use (5 atoms): 13 s on 4 vCPUs (AMD EPYC).", "r²SCAN single point, 20 runs: from 4 s (5 atoms, 384 k-points, light settings) to 16 s (5 atoms, 384 k-points, spin-polarised, light settings) on 4 vCPUs (Intel Xeon), summing to 3.3 min.", "r²SCAN single point, 4 runs (10 atoms, spin-polarised, light settings): from 6 s (200 k-points) to 13 s (240 k-points) on 16 vCPUs (Intel Xeon), summing to 35 s.", "r²SCAN relaxation, 3 runs (5 atoms): from 8 s (216 k-points, 5 steps) to 16 s (448 k-points, 8 steps) on 4 vCPUs (Intel Xeon), summing to 33 s.", "r²SCAN relaxation (5 atoms, 1,080 k-points, 6 steps): 10 s on 16 vCPUs (Intel Xeon).", "r²SCAN single point with band energies (5 atoms, 576 k-points, bands at 415 k-points): 19 s on 4 vCPUs (Intel Xeon).", "Together these used 30 vCPU-minutes."]}}